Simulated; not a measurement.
{"material": "A free film of wurtzite (P6₃mc) GaN with (11-20) faces, 3 layers of cations thick, at its crystal's own lattice, bare", "series": ["A free film of wurtzite (P6₃mc) GaN with (11-20) faces, at its crystal's own lattice, bare. What changes is the thickness.", "A free film of a compound in the phase wurtzite (P6₃mc) with (11-20) faces, 3 layers of cations thick, at its crystal's own lattice, bare. What changes is the compound."], "method": "Plane-wave PAW DFT in VASP 6.6.1, with static nuclei and a 600 eV cutoff, on a neutral periodic film of Ga6N6 with 14 Å of vacuum and a dipole correction. It was cut from the crystal's r²SCAN+rVV10 structure (indexed on a cell of 3.185, 3.185 and 5.188 Å at 90.0°, 90.0° and 120.0°), with a face of 5.188 × 5.516 Å at 90.0°. Energies are on a 2×3 k-mesh that is shifted off Γ. Levels are on a 4×4 one with Γ, which can miss a band's edge, and so are HSE06's energies, as differences from r²SCAN+rVV10's. One-shot HSE06 is HSE06's energy and levels on r²SCAN+rVV10's orbitals, without self-consistency. There is no vibrational energy, substrate or electrode. The learned potential PET-MAD, with an electrostatic term of ours, relaxed 183 arrangements of a face on 1 cut between the layers of cations, with the inside held, and then 10 whole films. With its steps, r²SCAN+rVV10 relaxed 1 structure. No larger cell was searched, and no other phase unless the film fell into it. Every atom was free, with no symmetry. The other functionals' values are single points on that structure and on its crystal's. By our own marks, a film keeps its phase if at most a twentieth of its middle layers' bonds break, as few are new, and as vectors they lie within 0.28 Å of the crystal's on average. A bond that moves by over 1.2 Å counts as broken.", "known_errors": ["r²SCAN+rVV10's bare surface energies, as means over Wulff shapes, against 17 measured on oxides, nearly all by calorimetry on powders: 28% off on average (our mark is 25%), and 7 are too large in size; the changes between them are 79% off (mark 50%), and 37 of 49 go the right way. This missed our marks. The measurements disagree too: monoclinic ZrO2 has 3.45 J/m² by its heat of solution (Radha et al., 2009), and 1.93 by that of adsorbing water (Drazin and Castro, 2015).", "r²SCAN+rVV10's shifts of the outer atoms, against 18 from diffraction on TiO2, Al2O3, MgO and ZnO: 64% off on average (our mark is 40%), and 12 are too large in size; 16 of 18 have the right sign. This missed our marks.", "The crystals' ionisation energies in HSE06, one-shot or self-consistent, against 9 from photoemission on oxides and GaN: 7% off on average (our mark is 10%), and 3 are too large in size; the changes between them are 71% off (mark 50%), and 24 of 27 go the right way. This missed our marks.", "A search with twice the effort, from another seed, found a lower form, by over 0.02 J/m², in 0 of 40 bare films that keep their phase. The largest gain was 0.00 J/m², or 0% of their mean surface energy.", "The records give the forms so found, but a film with no such start may have missed as much.", "In PBEsol, Quantum ESPRESSO's energies for each area differ from VASP's by 1.1% on average, in 82 of our bare films.", "On average over the 22 of our bare GaN films that had both, one-shot HSE06 differs from self-consistent HSE06 by 0.2% in the energy for each area, +0.15 eV (+2.4%) in the ionisation energy and -0.00 eV (-0.1%) in the gap."], "thickness_at_the_crystal's_density_nm": 0.48, "r²SCAN+rVV10_phase": "Of the 8 bonds that its middle has as cut, it has broken 0, and it has made 0 new. As vectors they lie 0.15 Å from the crystal's. The coordination there is 4.0. So it keeps its phase.", "energies": {"about": "The film's energy over that of its crystal, for the area of its two faces, so it's their mean.", "surface_energy_J_per_m2": {"r²SCAN+rVV10": 2.26, "r²SCAN": 2.051, "PBEsol": 1.955, "LDA": 2.145, "one-shot HSE06": 1.969, "HSE06": 1.962, "spread_as_percent_of_the_main_value": 13}, "the_compound's_usual_phase": "wurtzite (P6₃mc)", "the_film's_energy_over_that_phase's_crystal_meV_per_cation": {"r²SCAN+rVV10": 1345.8, "r²SCAN": 1221.0, "PBEsol": 1163.8, "LDA": 1277.2, "one-shot HSE06": 1172.1, "HSE06": 1168.4}}, "r²SCAN+rVV10_stress": {"about": "The film's stress beyond its crystal's, as the mean of its two faces. It's positive where a face would shrink, and x is along the cell's first axis.", "surface_stress_N_per_m": {"xx": -0.22, "yy": 0.09, "xy": 0.0}}, "r²SCAN+rVV10_polarisation": {"cations'_mean_shift_against_the_anions_along_x_y_and_the_normal_A": {"in_the_crystal": [0.64, 0.0, 0.0], "in_the_film's_middle": [0.636, 0.0, 0.0]}, "about_that_shift": "The film's is the crystal's, plus the mean change in each middle cation's offset from the centre of the 5 anions that are its nearest in the unstrained crystal.", "that_shift_in_the_middle_along_the_crystal's_as_percent_of_it": 99}, "levels_eV": {"the_top's_vacuum_over_the_bottom's": {"r²SCAN+rVV10": 0.0, "r²SCAN": 0.0, "PBEsol": 0.0, "LDA": 0.0, "HSE06": 0.0}, "about_the_edges": "Against the vacuum beside each face. The film's own edges are its last filled and first empty levels, wherever in the film they lie. The crystal's edges are those of the bulk, placed by the mean potential at the middle layers' cations, so they leave out surface states and confinement.", "the_film's_own_edges": {"r²SCAN+rVV10": {"top": {"ionisation_energy": 5.81, "electron_affinity": 4.24}, "bottom": {"ionisation_energy": 5.81, "electron_affinity": 4.24}, "gap": 1.57}, "one-shot HSE06": {"top": {"ionisation_energy": 6.39, "electron_affinity": 3.93}, "bottom": {"ionisation_energy": 6.39, "electron_affinity": 3.93}, "gap": 2.46}, "HSE06": {"top": {"ionisation_energy": 6.24, "electron_affinity": 3.8}, "bottom": {"ionisation_energy": 6.24, "electron_affinity": 3.8}, "gap": 2.44}}, "the_crystal's_edges": {"r²SCAN+rVV10": {"top": {"ionisation_energy": 5.86, "electron_affinity": 3.57}, "bottom": {"ionisation_energy": 5.86, "electron_affinity": 3.57}, "gap": 2.28}, "one-shot HSE06": {"top": {"ionisation_energy": 6.4, "electron_affinity": 3.25}, "bottom": {"ionisation_energy": 6.4, "electron_affinity": 3.25}, "gap": 3.16}, "HSE06": {"top": {"ionisation_energy": 6.24, "electron_affinity": 3.05}, "bottom": {"ionisation_energy": 6.24, "electron_affinity": 3.05}, "gap": 3.19}}}, "r²SCAN+rVV10_structure": {"about": "Coordinations are Hoppe's effective ones, with their weighted bond lengths. An anion's charge is Bader's, with its hydrogens'. A face's anions are those down to 1.2 Å under its outer layer of cations.", "space_group_within_0.05_A": "Pmc2_1", "its_cut_leaves_two_like_faces": true, "the_crystal": {"coordination": 4.0, "bond_A": 1.949, "bader_charge_e": 1.62, "anions": ["2 N on 4 cations at 1.95 Å, -1.62 e"]}, "layers_of_cations_from_the_top": {"coordination": [2.9, 4.0, 2.9], "bond_A": [1.88, 1.953, 1.88], "bader_charge_e": [1.5, 1.62, 1.5]}, "spacings_between_them_A": [1.432, 1.432], "their_changes_from_the_crystal's_percent": [-10.1, -10.1], "each_face's_anions_and_any_foreign_ones_inside": {"top": ["2 N on 3 cations at 1.89 Å, -1.52 e"], "bottom": ["2 N on 3 cations at 1.89 Å, -1.52 e"]}, "cell_A": [[5.188, 0.0, 0.0], [0.0, 5.516, 0.0], [0.0, 0.0, 17.2]], "fractional_positions": {"N": "0.8699 0.6722 0.5939; 0.3699 0.3272 0.5939; 0.3702 0.8315 0.5000; 0.8702 0.1678 0.5000; 0.3699 0.3272 0.4061; 0.8699 0.6722 0.4061", "Ga": "0.5190 0.6326 0.5833; 0.0190 0.3667 0.5833; 0.4927 0.1623 0.5000; 0.9927 0.8370 0.5000; 0.5190 0.6327 0.4167; 0.0190 0.3667 0.4167"}}, "run_times": ["a crystal's r²SCAN+rVV10 relaxation in VASP, with steps from PET-MAD, 4 runs (2 to 4 atoms): 209 to 715 s each on 8 vCPUs (AMD EPYC).", "a search of the faces with the learned potential PET-MAD, 2 runs (12 atoms): 59 to 72 s each on 16 vCPUs (Intel Xeon).", "a film's r²SCAN+rVV10 relaxation in VASP, with steps from PET-MAD (12 atoms): 343 s on 8 vCPUs (AMD EPYC).", "a film's single points in VASP, in r²SCAN+rVV10, r²SCAN, PBEsol and the LDA, with Bader's charges by critic2 (12 atoms): 412 s on 8 vCPUs (AMD EPYC).", "a film's one-shot HSE06 single point in VASP, after one in r²SCAN+rVV10 (12 atoms): 258 s on 16 vCPUs (AMD EPYC).", "a film's HSE06 single point in VASP, after one in r²SCAN+rVV10 (12 atoms): 1,873 s on 16 vCPUs (AMD EPYC).", "a crystal's single points in VASP, in r²SCAN+rVV10, r²SCAN, PBEsol and the LDA, with Bader's charges by critic2, 2 runs (4 atoms): 211 to 286 s each on 8 vCPUs (AMD EPYC).", "a crystal's one-shot HSE06 single point in VASP, after one in r²SCAN+rVV10, 2 runs (4 atoms): 320 to 599 s each on 8 vCPUs (AMD EPYC).", "a crystal's HSE06 single point in VASP, after one in r²SCAN+rVV10, 2 runs (4 atoms): 1,666 to 2,224 s each on 32 vCPUs (AMD EPYC).", "a crystal's r²SCAN+rVV10 relaxation in VASP, with steps from PET-MAD (8 atoms): 533 s on 16 vCPUs (AMD EPYC)."]}